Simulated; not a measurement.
{"formula": "CuRh2S4", "space_group": "Fd-3m", "property": "phonon spectrum", "method": {"name": "harmonic phonons by finite displacements in r²SCAN", "program": "The DFT code for the forces and phonopy 4.13 for the interpolation, with our own scripts for the force constants and sums", "known_error": "In our tests on crystals that r²SCAN makes metals without moments, the entropy at 298 K was typically 2% from the measured one and at worst 13% too low (13 crystals), the highest optical frequency at Γ, without any longitudinal shift, typically 4% and at worst 14% (14), and the zone's boundary wasn't tested."}, "notes": ["The force constants are from frozen waves at 3 distinct wavevectors, on a superlattice that is at least 13 Å across.", "The electrons are smeared by 0.15 eV, which weakens any anomaly that comes from the Fermi surface.", "The sums over the modes are given whether or not the crystal survives to each temperature, and leave out anharmonicity, thermal expansion and the electrons' part.", "The k-points can move a metal's low modes far: in our tests a denser mesh raised one by half in one metal, and made a large imaginary one real in another.", "An instability that the Fermi surface causes between the calculated wavevectors could be missed, as could a weak one to a uniform strain.", "The Debye temperature is that of a Debye spectrum with the same mean frequency, and can lie far from the usual one, which rests on the sound waves.", "The dispersion's lines are in the reciprocal axes of the conventional cell, and run from Γ up to the wave that doubles the primitive cell. A point with * is interpolated, which is least sure for the lowest branches, and can make a real mode imaginary."], "values": {"has_imaginary_modes": false, "highest_frequency_cm-1": 392, "optical_frequencies_at_gamma_cm-1": [110, 110, 110, 129, 129, 129, 137, 137, 137, 177, 177, 177, 177, 177, 223, 273, 273, 276, 276, 276, 293, 293, 293, 303, 303, 303, 310, 310, 313, 313, 313, 334, 334, 334, 354, 363, 363, 363, 392], "frequencies_at_zone_boundary_cm-1": {"X": [65, 65, 95, 95, 122, 122, 128, 128, 142, 142, 143, 143, 153, 153, 163, 163, 178, 178, 280, 280, 282, 282, 282, 282, 289, 289, 294, 294, 311, 311, 318, 318, 320, 320, 331, 331, 335, 335, 340, 340, 367, 367], "L": [69, 69, 94, 94, 102, 113, 113, 127, 131, 134, 155, 155, 155, 158, 158, 174, 174, 205, 269, 269, 276, 283, 283, 284, 284, 294, 301, 301, 306, 313, 313, 321, 321, 324, 329, 333, 333, 340, 346, 346, 364, 365]}, "dispersion_cm-1": {"(ζ, 0, 0)": {"ζ = 0": [0, 0, 0, 110, 110, 110, 129, 129, 129, 137, 137, 137, 177, 177, 177, 177, 177, 223, 273, 273, 276, 276, 276, 293, 293, 293, 303, 303, 303, 310, 310, 313, 313, 313, 334, 334, 334, 354, 363, 363, 363, 392], "ζ = 1/2*": [32, 32, 90, 113, 113, 118, 120, 125, 125, 137, 137, 146, 167, 167, 167, 170, 174, 210, 275, 275, 276, 276, 278, 288, 288, 294, 295, 302, 311, 313, 313, 315, 315, 322, 330, 331, 331, 351, 351, 351, 362, 381], "ζ = 1": [65, 65, 95, 95, 122, 122, 128, 128, 142, 142, 143, 143, 153, 153, 163, 163, 178, 178, 280, 280, 282, 282, 282, 282, 289, 289, 294, 294, 311, 311, 318, 318, 320, 320, 331, 331, 335, 335, 340, 340, 367, 367]}, "(ζ, ζ, 0)": {"ζ = 0": [0, 0, 0, 110, 110, 110, 129, 129, 129, 137, 137, 137, 177, 177, 177, 177, 177, 223, 273, 273, 276, 276, 276, 293, 293, 293, 303, 303, 303, 310, 310, 313, 313, 313, 334, 334, 334, 354, 363, 363, 363, 392], "ζ = 1/2*": [52, 72, 94, 95, 114, 119, 120, 126, 129, 135, 139, 150, 156, 165, 169, 170, 170, 203, 271, 272, 275, 278, 283, 286, 289, 294, 297, 306, 307, 309, 313, 316, 320, 325, 326, 327, 333, 348, 349, 351, 355, 372], "ζ = 1": [65, 65, 95, 95, 122, 122, 128, 128, 142, 142, 143, 143, 153, 153, 163, 163, 178, 178, 280, 280, 282, 282, 282, 282, 289, 289, 294, 294, 311, 311, 318, 318, 320, 320, 331, 331, 335, 335, 340, 340, 367, 367]}, "(ζ, ζ, ζ)": {"ζ = 0": [0, 0, 0, 110, 110, 110, 129, 129, 129, 137, 137, 137, 177, 177, 177, 177, 177, 223, 273, 273, 276, 276, 276, 293, 293, 293, 303, 303, 303, 310, 310, 313, 313, 313, 334, 334, 334, 354, 363, 363, 363, 392], "ζ = 1/4*": [38, 38, 69, 112, 112, 118, 118, 121, 132, 132, 143, 143, 166, 170, 170, 175, 175, 215, 271, 271, 276, 276, 276, 292, 292, 293, 304, 304, 307, 308, 308, 313, 321, 321, 329, 329, 333, 350, 357, 357, 358, 383], "ζ = 1/2": [69, 69, 94, 94, 102, 113, 113, 127, 131, 134, 155, 155, 155, 158, 158, 174, 174, 205, 269, 269, 276, 283, 283, 284, 284, 294, 301, 301, 306, 313, 313, 321, 321, 324, 329, 333, 333, 340, 346, 346, 364, 365]}}, "density_of_states": {"bin_width_cm-1": 20, "percent_of_modes": [0, 1, 1, 3, 3, 7, 9, 7, 9, 1, 1, 0, 0, 9, 13, 13, 12, 8, 3, 0]}, "mean_frequency_cm-1": 235, "mean_frequency_by_element_cm-1": {"Cu": 143, "Rh": 168, "S": 292}, "debye_temperature_of_the_mean_frequency_K": 451, "widest_gap_cm-1": 46, "branch_groups": [{"branches": 18, "range_cm-1": [0, 223], "kinetic_energy_percent": {"Rh": 54, "Cu": 31, "S": 15}}, {"branches": 24, "range_cm-1": [269, 392], "kinetic_energy_percent": {"S": 89}}], "zero_point_energy_meV_per_atom": 43.7, "vibrational_free_energy_meV_per_atom": {"50 K": 43, "100 K": 41, "200 K": 28, "298 K": 6, "600 K": -104, "1000 K": -308}, "vibrational_entropy_J_per_K_mol_atoms": {"50 K": 1.8, "100 K": 6.9, "200 K": 17.7, "298 K": 26.0, "600 K": 42.4, "1000 K": 54.9}, "isochoric_heat_capacity_J_per_K_mol_atoms": {"50 K": 4.1, "100 K": 11.3, "200 K": 19.4, "298 K": 22.1, "600 K": 24.2, "1000 K": 24.7}, "isochoric_specific_heat_at_298_K_J_per_g_K": 0.39, "mean_on_site_force_constant_N_per_m": {"Cu": 87, "Rh": 206, "S": 170}, "rms_displacement_along_one_axis_at_298_K_Å": {"Cu": 0.096, "Rh": 0.079, "S": 0.081}, "rms_displacement_along_one_axis_at_0_K_Å": {"Cu": 0.046, "Rh": 0.035, "S": 0.046}}, "structure": {"origin_choice": 2, "cell": {"a": 9.804}, "sites": [["Cu", "8a", 0.125, 0.125, 0.125], ["Rh", "16d", 0.5, 0.5, 0.5], ["S", "32e", 0.2588, 0.2588, 0.2588]], "relaxed_in": "r²SCAN", "starting_structure": "a measured one from the Crystallography Open Database"}, "ground_state": {"method": "r²SCAN", "program": "dft", "energy_above_hull_meV_per_atom": 0, "magnetic_order": "none"}, "notes_on_the_results": {"notes": ["The zone's boundary is listed only where a wave doubles the cell. The softest mode there has 55% of its kinetic energy on Rh, 24% on Cu and 21% on S, and moves the atoms mostly across the wavevector. Cu moves furthest."]}, "run_times": {"this_property": ["r²SCAN single point (14 atoms, 8×8×8 k-mesh): 11 s on 4 vCPUs (AMD EPYC).", "r²SCAN single point, 14 runs: from 31 s (14 atoms, 8×8×8 k-mesh) to 98 s (28 atoms, 256 k-points) on 16 vCPUs (AMD EPYC), summing to 17 min.", "phonopy, phonon spectrum and thermal properties from given force constants (14 atoms): 2 s on 4 vCPUs (Intel Xeon).", "phonopy, phonon density of states from given force constants (14 atoms): 2 s on 4 vCPUs (AMD EPYC).", "phonopy, phonon dispersion from given force constants (14 atoms): 2 s on 4 vCPUs (Intel Xeon).", "Together these used 4.5 vCPU-hours."]}}